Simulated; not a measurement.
{"formula": "YIr2Ga2", "space_group": "P4/nmm", "property": "relaxed structure and formation energy", "method": {"name": "r²SCAN", "program": "our DFT code", "known_error": "On alloys and other crystals with few anions or none in our tests, it missed measured formation enthalpies by 0.05 eV per atom and volumes by 1.5% on average. Its competing phases and elements may have used any of our builds. Put on one zero, their energies agreed within 0.13 meV per atom in nine of ten, but about one magnetic run in fifty ended in another state."}, "notes": ["A learned potential took the relaxation's first steps, and DFT finished it. No distortion of lower symmetry was looked for, except any that an order of spins or orbitals brings, so the crystal may be unstable against one.", "The values with spin–orbit coupling rest on a further run, with no atom moved. All the others leave it out. In our tests on six compounds, our DFT code and VASP differed by 0.01 eV per atom on average in the coupling's effect on the formation energy.", "The hull is built from a list of measured and predicted phases of these elements, in the same method. Most of those were relaxed by a learned potential and then loosely by DFT, which in a few left the potential's cell as it was.", "In our tests the cohesive energies of 22 transition metals missed by 0.4 eV per atom on average, and a compound carries its elements' errors in proportion.", "The states at the Fermi level are averaged over about 0.1 eV.", "A label such as Ir1 counts that element's sites, in the structure's order.", "The formation energy is relative to hcp Y (ferromagnetic in r²SCAN, unlike the real metal; the moments lower that metal by about 40 meV per Y atom), fcc Ir and α-Ga.", "Our list of phases has no other structure of this formula, so none was compared."], "structure": {"origin_choice": 2, "cell": {"a": 4.22, "c": 10.078}, "sites": [["Y", "2c", 0.25, 0.25, 0.2342], ["Ir", "2a", 0.75, 0.25, 0], ["Ir", "2c", 0.25, 0.25, 0.6313], ["Ga", "2b", 0.75, 0.25, 0.5], ["Ga", "2c", 0.25, 0.25, 0.8723]], "relaxed_in": "r²SCAN", "before_relaxation": {"source": "a calculated one from the Open Quantum Materials Database", "space_group": "P4/nmm", "origin_choice": 2, "cell": {"a": 4.225, "c": 10.267}, "sites": [["Y", "2c", 0.25, 0.25, 0.2352], ["Ir", "2a", 0.75, 0.25, 0], ["Ir", "2c", 0.25, 0.25, 0.6331], ["Ga", "2b", 0.75, 0.25, 0.5], ["Ga", "2c", 0.25, 0.25, 0.872]]}}, "values": {"formation_energy_eV_per_atom": -0.808, "energy_above_hull_meV_per_atom": 5, "cohesive_energy_eV_per_atom": 5.62, "band_gap_eV": 0.0, "states_at_fermi_level_per_eV_per_atom": 0.4, "unenhanced_sommerfeld_coefficient_mJ_per_K2_per_mol_of_atoms": 0.95, "density_g_per_cm3": 11.34, "volume_Å3_per_atom": 17.94, "magnetic_order": "none", "formation_energy_with_spin_orbit_eV_per_atom": -0.79, "band_gap_with_spin_orbit_eV": 0.0, "states_at_fermi_level_with_spin_orbit_per_eV_per_atom": 0.43, "dimensions_of_bonding": 3, "is_polar": false, "nearest_neighbours_Å": {"Ir–Ga": 2.43, "Y–Ir": 3.17}, "neighbours": {"Y": "8 Ir (4 at 3.17 and 4 at 3.28 Å) and 8 Ga (4 at 3.17 and 4 at 3.41 Å)", "Ir1": "4 Ga at 2.47 Å, 4 Ir at 2.98 Å and 4 Y at 3.17 Å [distorted cuboctahedron]", "Ir2": "5 Ga (1 at 2.43 and 4 at 2.49 Å) and 4 Y at 3.28 Å", "Ga1": "4 Ir at 2.49 Å, 4 Ga at 2.98 Å and 4 Y at 3.41 Å [distorted cuboctahedron]", "Ga2": "5 Ir (1 at 2.43 and 4 at 2.47 Å) and 4 Y at 3.17 Å"}, "lowest_mixture_of_other_formulas": [{"formula": "Y4Ir9Ga5", "space_group": "R-3m", "share_of_atoms": 0.48, "formation_energy_eV_per_atom": -0.817, "structure_is_from": "our own calculations"}, {"formula": "Y2Ir3Ga5", "space_group": "Ibam", "share_of_atoms": 0.467, "formation_energy_eV_per_atom": -0.843, "structure_is_from": "Alexandria"}, {"formula": "Ir3Ga5", "space_group": "P-4n2", "share_of_atoms": 0.053, "formation_energy_eV_per_atom": -0.517, "structure_is_from": "the Materials Project"}], "energy_above_that_mixture_meV_per_atom": 5}, "notes_on_the_results": {"notes": ["The relaxed crystal is itself among the listed phases, one from OQMD.", "No lower state came from starting with parallel or opposed spins."]}, "run_times": {"relaxation_and_ground_state": ["The learned potential PET-MAD, first guess at the structure, which DFT may not use (10 atoms): 14 s on 4 vCPUs (AMD EPYC).", "Our DFT code, r²SCAN single point, 8 runs (10 atoms): from 10 s (196 k-points, light settings) to 28 s (196 k-points, spin-polarised, light settings) on 4 vCPUs (AMD EPYC), summing to 2.6 min.", "Our DFT code, r²SCAN single point, 4 runs (20 atoms, spin-polarised, light settings): from 13 s (98 k-points) to 21 s (108 k-points) on 16 vCPUs (AMD EPYC), summing to 71 s.", "Our DFT code, r²SCAN relaxation (10 atoms, 256 k-points, 4 steps): 10 s on 16 vCPUs (AMD EPYC).", "Our DFT code, r²SCAN single point with band energies (10 atoms, 256 k-points, bands at 126 k-points): 9 s on 16 vCPUs (AMD EPYC).", "Our DFT code, r²SCAN single point with density of states (10 atoms, 147 k-points, 1,176-point k-mesh for the density of states): 23 s on 4 vCPUs (AMD EPYC).", "Our DFT code, r²SCAN+SOC single point with density of states (10 atoms, 147 k-points, 1,176-point k-mesh for the density of states): 36 s on 16 vCPUs (AMD EPYC).", "Together these used 47 vCPU-minutes."]}}